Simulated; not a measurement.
{"formula": "InMo3Se3", "space_group": "P6_3/m", "property": "Seebeck coefficient against doping and temperature", "of": {"carriers": "holes"}, "method": {"name": "Boltzmann equation at a constant relaxation time, on r²SCAN's bands with spin–orbit coupling and without rVV10", "program": "The DFT code and BoltzTraP2 26.3.1", "known_error": "In our tests on six undoped semimetals at 300 K, it had the wrong sign in four, and missed the measured coefficients by 9 to 177 μV/K. In later tests with the DFT code on ScAs and WSi₂, whose bands overlap by over 1 eV, it had the right signs, and missed their small coefficients by up to 7 μV/K. Our only test on a doped crystal whose bands overlap by over 0.1 eV in r²SCAN was Cu₃SbSe₄, which is really a semiconductor, and there it missed measured coefficients by up to 340 μV/K."}, "notes": ["BoltzTraP2 interpolated the bands from 481 k-points that symmetry leaves distinct, and misses further points near the edges by about 6 meV.", "Each mass is that of one parabolic band with as many holes and the same conductivity or Seebeck coefficient. Those are of the holes alone, and count the undoped crystal's own among them. The Seebeck mass is null where no such band was found.", "While one sign of carrier conducts, the coefficient depends on how the relaxation time changes with energy, and not on its length. The second set of values has scattering in proportion to the density of states, which in doped crystals missed measurements by more, nearly always falling short, and sometimes had the wrong sign. Among undoped semimetals it had the measured sign in CoSi, NbP, NbAs, TaAs and ScAs, but on r²SCAN's bands not in Fe₂VAl.", "Doping only moves the Fermi level in the static crystal's bands, which is crude at 10²¹ per cm³. Phonon drag and polarons are left out, and whether the crystal can be so doped or so heated isn't calculated."], "caution": "Some of these results are doubtful; see the notes after them.", "values": {"net_doping_per_cm3": [1e+18, 1e+19, 1e+20, 1e+21], "seebeck_coefficient_microvolt_per_K": {"300 K": [12, 16, 12, -11], "600 K": [1, 2, 1, -16], "900 K": [-4, -4, -5, -16]}, "seebeck_coefficient_with_scattering_by_density_of_states_microvolt_per_K": {"300 K": [3, 9, 25, -23], "600 K": [2, 2, 3, -31], "900 K": [7, 6, 1, -32]}, "seebeck_coefficient_by_axis_microvolt_per_K": {"a": {"300 K": [-1, -2, -21, 5], "600 K": [-51, -49, -37, 11], "900 K": [-141, -138, -108, 41]}, "c": {"300 K": [12, 16, 12, -12], "600 K": [1, 2, 1, -16], "900 K": [-3, -3, -4, -16]}}, "conductivity_over_relaxation_time_1e18_per_ohm_m_s": {"300 K": [60, 61, 75, 60], "600 K": [67, 67, 69, 60], "900 K": [68, 68, 68, 60]}, "conductivity_over_relaxation_time_by_axis_1e18_per_ohm_m_s": {"a": {"300 K": [0.47, 0.47, 0.44, 0.34], "600 K": [0.48, 0.47, 0.43, 0.36], "900 K": [0.6, 0.59, 0.5, 0.39]}, "c": {"300 K": [180, 180, 220, 180], "600 K": [200, 200, 210, 180], "900 K": [200, 200, 200, 180]}}, "undoped_seebeck_coefficient_microvolt_per_K": {"300 K": 11, "600 K": 1, "900 K": -4}, "undoped_seebeck_coefficient_with_scattering_by_density_of_states_microvolt_per_K": {"300 K": 3, "600 K": 1, "900 K": 7}, "undoped_seebeck_coefficient_by_axis_microvolt_per_K": {"a": {"300 K": -1, "600 K": -51, "900 K": -141}, "c": {"300 K": 11, "600 K": 1, "900 K": -3}}, "undoped_conductivity_over_relaxation_time_1e18_per_ohm_m_s": {"300 K": 60, "600 K": 67, "900 K": 68}, "undoped_conductivity_over_relaxation_time_by_axis_1e18_per_ohm_m_s": {"a": {"300 K": 0.47, "600 K": 0.48, "900 K": 0.6}, "c": {"300 K": 180, "600 K": 200, "900 K": 200}}, "undoped_carriers_of_each_sign_per_cm3": {"300 K": 4.9e+19, "600 K": 7.5e+19, "900 K": 1.2e+20}, "fermi_level_below_the_valence_band_top_eV": {"300 K": [0.01, 0.02, 0.07, 0.6], "600 K": [0.02, 0.02, 0.07, 0.6], "900 K": [0.03, 0.04, 0.08, 0.59]}, "conductivity_mass_in_electron_masses": {"300 K": [0.045, 0.045, 0.05, 0.47], "600 K": [0.061, 0.061, 0.073, 0.47], "900 K": [0.088, 0.089, 0.1, 0.47]}, "seebeck_mass_in_electron_masses": {"300 K": [0.63, 0.63, 0.32, null], "600 K": [0.39, 0.38, 0.27, null], "900 K": [0.29, 0.29, 0.24, null]}, "highest_power_factor_over_relaxation_time_1e10_W_per_m_K2_s": {"300 K": 4.4, "600 K": 0.33, "900 K": 0.0059}, "doping_at_that_power_factor_per_cm3": {"300 K": 5e+19, "600 K": 6e+20, "900 K": 6e+20}, "seebeck_coefficient_at_that_power_factor_microvolt_per_K": {"300 K": 26, "600 K": 7, "900 K": 1}, "overlap_of_these_bands_eV": 0.12}, "structure": {"cell": {"a": 8.889, "c": 4.487}, "sites": [["In", "2c", "1/3", "2/3", 0.25], ["Mo", "6h", 0.1516, -0.0339, 0.25], ["Se", "6h", -0.0701, 0.6292, 0.25]], "relaxed_in": "r²SCAN+rVV10", "starting_structure": "a calculated one from the Materials Project"}, "ground_state": {"method": "r²SCAN+rVV10", "program": "dft", "energy_above_hull_meV_per_atom": 6, "magnetic_order": "none"}, "notes_on_the_results": {"notes": ["The undoped crystal's own electrons and holes change the coefficient by 10 μV/K or more up to 10²⁰ per cm³ at 300 K, up to 10²⁰ at 600 K and up to 10²⁰ at 900 K, and the second set's often at heavier doping and lower temperature too. Those values, of which some even have their sign reversed, hang on the overlap, and on giving electrons and holes the same relaxation time. r²SCAN can close a real gap. HSE06 gives these bands no gap.", "The bands have an overlap of 0.12 eV, against an overlap of 0.15 eV without spin–orbit coupling. A narrow gap or an overlap can change much with the method, and these results with it.", "Within 0.3 eV of their top, the valence bands have maxima at L (one valley). Valleys with a barrier of under 15 meV between them count as one.", "If the real crystal has a gap, even HSE06 may leave it too narrow or closed, since the structure was relaxed without one, which can move the bonds that set it.", "The undoped values hang on the overlap, and the coefficient above all on the assumption that electrons and holes have the same relaxation time. At 900 K the two sets disagree even in its sign, so the bands alone don't settle it.", "The values without an axis are for grains of all orientations side by side. It can conduct under 5% as well in the plane of a and b as it does at best, so the coefficient there is of little use, and a few carriers of the other sign can set it.", "The highest power factor is sought among the dopings of 10¹⁷ to 10²¹ per cm³ that give the coefficient the carriers' own sign, and leave the Fermi level within 0.5 eV of the overlap. At 300, 600 and 900 K its coefficient is under 100 μV/K in size, so the carriers' own conduction of heat would leave a poor thermoelectric.", "The remaining notes are on the crystal's structure and ground state.", "The crystal's relaxation moved far from the starting structure.", "The ground state's bands, in r²SCAN+rVV10, touch or overlap only slightly, and that functional can close a real gap."]}, "run_times": {"this_property": ["r²SCAN single point, 2 runs (14 atoms): 11 s (45 k-points) and 17 s (225 k-points) on 4 vCPUs (AMD EPYC).", "r²SCAN single point with band energies, 2 runs (14 atoms, 112 k-points): 10 s (bands at 57 k-points) and 23 s (bands at 332 k-points) on 16 vCPUs (AMD EPYC).", "r²SCAN single point with band energies (14 atoms, 112 k-points, bands at 8 k-points): 16 s on 4 vCPUs (AMD EPYC).", "r²SCAN+SOC single point with band energies, 5 runs (14 atoms, 112 k-points): from 22 s (bands at 25 k-points) to 88 s (bands at 127 k-points) on 16 vCPUs (AMD EPYC), summing to 5.0 min.", "BoltzTraP2, band interpolation and Boltzmann transport (14 atoms, 9 bands, 481 irreducible k-points): 25 s on 4 vCPUs (Intel Xeon).", "BoltzTraP2, band interpolation and search for valleys (14 atoms, 9 bands, 481 irreducible k-points): 17 s on 4 vCPUs (Intel Xeon).", "Together these used 95 vCPU-minutes."]}}